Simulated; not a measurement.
{"formula": "NbV2C2", "space_group": "R-3m", "property": "plasma frequency and Fermi velocity", "method": {"name": "r²SCAN", "program": "The DFT code and BoltzTraP2 26.3.1", "known_error": "In our tests on 28 metals, its plasma frequencies missed the measured ones by 13% in the median and were mostly too high, most of all in the magnets Fe and FeSn, at 1.7 and 2.6 times the measured."}, "notes": ["BoltzTraP2 interpolated the bands from 438 irreducible k-points. The sums over the Fermi surface are at 300 K, without spin–orbit coupling. The plasma frequency is Drude's, unscreened. All electrons are taken to have one mean free path λ, which isn't calculated. Correlations that make electrons heavier are left out."], "structure": {"cell": {"a": 3.022, "c": 21.097}, "sites": [["Nb", "3a", 0, 0, 0], ["V", "6c", 0, 0, 0.2196], ["C", "6c", 0, 0, 0.3995]], "relaxed_in": "r²SCAN", "starting_structure": "a calculated one from the Alexandria database"}, "values": {"plasma_frequency_eV": 4.75, "rms_fermi_velocity_1e5_m_per_s": 4.4, "resistivity_times_mean_free_path_1e-16_ohm_m2": 10.4, "lowest_plasma_frequency_eV": 4.69, "highest_plasma_frequency_eV": 4.85, "resistivity_times_mean_free_path_along_best_axis_1e-16_ohm_m2": 10.0, "resistivity_times_mean_free_path_along_worst_axis_1e-16_ohm_m2": 10.7}, "ground_state": {"method": "r²SCAN", "program": "dft", "energy_above_hull_meV_per_atom": 63, "magnetic_order": "none"}, "notes_on_the_results": {"notes": ["The plasma frequency is 4.69 eV in the ab plane and 4.85 along c, with a root mean square of 4.75. On their own k-mesh, these sums have 0.49 states per eV and atom at the Fermi level.", "The resistivity times λ is 10.7 × 10⁻¹⁶ Ω m² in the ab plane and 10.0 along c, with a harmonic mean of 10.4."]}, "run_times": {"this_property": ["r²SCAN single point with band energies, 3 runs (5 atoms, 1,024 k-points): from 9 s (bands at 144 k-points) to 12 s (bands at 320 k-points) on 4 vCPUs (AMD EPYC), summing to 31 s.", "BoltzTraP2, band interpolation and Boltzmann transport, 2 runs (5 atoms, 6 bands): 6 s (144 irreducible k-points) and 6 s (438 irreducible k-points) on 4 vCPUs (Intel Xeon).", "Together these used 2.9 vCPU-minutes."]}}